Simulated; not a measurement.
{"film": "amorphous In₂O₃", "guest": "La", "charge": "+3", "method": "Plane-wave PAW DFT in our DFT code, at Γ, in fixed periodic cells with one added atom of the guest. Many starts were proposed by a learned potential, and r²SCAN found every structure here, with a cutoff of 330 eV, coarse grids and a held total spin. Energies are single points at those structures, with a free spin and the program's search for lower electronic states, in r²SCAN, r²SCAN+rVV10 and PBEsol at 570 eV, and in HSE06 and DD-PBE0 at 510 eV. (The cutoffs are smooth, and the program's warnings quote their upper ends, 10% higher.) Another method may prefer another site, spin or path than r²SCAN's. DD-PBE0 is PBE0 with 1/ε∞ of exact exchange, here 0.23. A full shell with a wide gap was tested for a magnetic state only in r²SCAN. There is no spin–orbit coupling, and no thermal or zero-point term. A cell's highest filled and lowest empty Kohn–Sham levels are given where they lie at the guest, shifted for its images, which can put them outside the gap.", "cells": "The film is modelled by 6 periodic cells, with no surface, which were chosen from 8 for a low energy and a wide gap. First the learned potential PET-MAD-S 1.6 quenched them from the melt at a median rate of about 60 K/ps, with springs to keep hot anions from pairing. r²SCAN, in an earlier build of our DFT code, then aged each by keeping whichever of over 100 local disturbances lowered it, and r²SCAN+rVV10 relaxed it to zero stress. This record uses 2 of them.", "check_against_measurements": "This film and charge haven't been checked. In the method's main check, which it missed, singly charged ions' barriers in SiO₂ and As₂Se₃ were about a quarter too low. Six looser comparisons were from 56% too low to 31% too high, and four disputed or doubtful measurements were missed by factors of 2 to 9.", "known_errors": "Cells' barriers scatter by a median 21% of their mean. A missed chain leaves a barrier too high, and a missed site too low. Searched twice as hard from another seed, 11 barriers under 2.8 eV moved by a mean of 7% (37% at worst). Higher ones are usually too high: 11 moved by a mean of 12% (39% at worst), mostly downwards. The RPA, at r²SCAN's structures, differed from 113 full shells' barriers by a mean of 4%, and VASP's r²SCAN from 14 barriers by 1%. In cells four times as large, 9 barriers at charge +1 moved by a mean of 1.4%, and 3 other saddles weren't found again. Real films have rarer and deeper traps, and other defects, than a few small cells do.", "film_alone": {"atoms_in_a_cell": {"In": 42, "O": 63}, "density_g_per_cm3": 7.13, "r²SCAN_permittivity_at_Γ_as_a_median_of_three_cells": {"static": 15.25, "optical": 4.4}, "gap_at_Γ_eV": {"r²SCAN": 1.14, "r²SCAN+rVV10": 1.1, "PBEsol": 0.56, "HSE06": 2.1, "DD-PBE0": 2.64}}, "definitions": "A cell's barrier is the highest top on the lowest chain of hops found that takes the guest from its lowest site to a site at least 10 Å away, and counts from the lowest site. The search, in r²SCAN, pulled the guest from the low sites in many directions, ran elastic bands between some of them, converged the saddles that mattered, and relaxed to both sides of each. The other methods were run only at the first site and r²SCAN's one or two highest tops, so they can miss their own highest. It's that atom's own barrier, with no field and no other defect. The charge is the whole cell's, and the barrier has no correction for its images. The film's strain energy is that of its atoms as they stand, with the guest taken away, over the untouched film. Its lasting change compares the last site with the first, each emptied and relaxed. Two of the film's atoms count as bonded up to 0.33 Å over their covalent radii's sum, unless both are Si, Ge, B or P and they share two or more N, O or C neighbours. A bond is listed as broken or made only if their distance also changes by over 0.5 Å, and a metal's contacts with metals, Si or Ge aren't listed.", "this_charge's_mean_energy_over_the_stablest_at_mid-gap_eV": {"r²SCAN": 0.0, "HSE06": 0.0}, "mean_barrier_eV": {"r²SCAN": 3.94, "r²SCAN+rVV10": 3.92, "PBEsol": 3.67, "HSE06": 4.09, "DD-PBE0": 4.07}, "methods_spread_percent_of_r²SCAN's": 11, "methods_agree_on_the_cells'_order": true, "rates": {"about": "log₁₀ of the rate a second of such a move, from each method's mean barrier, with an assumed prefactor of 10¹³ a second, no field, and the film and the charge unchanged. An error of 0.2 eV is 1.5 powers of ten at 400 °C.", "100 °C": {"r²SCAN": -40.2, "r²SCAN+rVV10": -39.9, "PBEsol": -36.6, "HSE06": -42.2, "DD-PBE0": -42.0, "r²SCAN's_slowest_and_fastest_cells": [-43.8, -36.7]}, "400 °C": {"r²SCAN": -16.5, "r²SCAN+rVV10": -16.3, "PBEsol": -14.5, "HSE06": -17.6, "DD-PBE0": -17.5, "r²SCAN's_slowest_and_fastest_cells": [-18.5, -14.6]}}, "by_cell": {"cell 1": {"search": "20 paths that a learned potential proposed, 539 pulls and 22 bands met 302 sites and 90 converged saddles, in 27,920 force calls, of which the last 4,771 gained little or nothing. It had gone on from a lower site that was found after it first ended.", "barrier_eV": {"r²SCAN": 3.68, "r²SCAN+rVV10": 3.63, "PBEsol": 3.39, "HSE06": 4.0, "DD-PBE0": 3.94, "r²SCAN in VASP 6.6.1": 3.68}, "r²SCAN": {"lowest_site": {"film's_bonds_changed": {"broken": {"In–O": 16}, "made": {"In–O": 15}}, "neighbours_Å": "O 2.35, O 2.42, O 2.43, O 2.45, O 2.46, O 2.53, O 2.58", "guest's_Bader_charge_e": 2.17, "cell's_moment_μB": 0, "film's_strain_energy_eV": 5.98, "atoms_within_3.6_Å_of_the_guest_xyz": "O -0.57 -1.04 2.03; O -1.00 -1.63 -1.48; O 2.05 -0.14 1.30; O -1.35 1.21 -1.64; O 1.82 -0.85 -1.42; O -1.38 1.71 1.26; O 1.38 2.13 -0.48; In -0.64 3.12 -0.10; In 1.37 -1.22 2.95; In 0.83 -2.27 -2.61; In 2.77 0.98 -2.06; In -2.49 -0.28 2.58"}, "highest_top": {"distance_from_the_lowest_site_Å": 8.4, "film's_bonds_changed_since_then": {"broken": {"In–O": 23}, "made": {"In–O": 20}}, "neighbours_Å": "O 2.24, O 2.25, O 2.31, O 2.56, O 2.78, O 2.83, O 2.96, O 2.99", "guest's_Bader_charge_e": 2.1, "cell's_moment_μB": 0, "film's_strain_energy_eV": 8.66, "atoms_within_3.6_Å_of_the_guest_xyz": "O 0.71 -2.12 -0.14; O -1.49 -0.66 -1.54; O -0.27 1.59 1.66; O -0.03 2.12 -1.43; O 1.18 -0.45 -2.48; O 2.78 0.12 -0.53; O 1.53 -0.75 2.42; O -2.74 1.09 0.49; In -1.35 2.69 0.24; In -1.08 -2.67 -1.13; In 1.88 1.48 -2.12; In 3.02 0.38 1.48; O -1.82 -1.52 2.62; In 2.59 -1.80 -1.60"}, "hops": [{"top_eV": 3.63, "neighbours_at_the_top_Å": "O 2.35, O 2.35, O 2.42, O 2.42, O 2.48, O 2.56, O 2.65, O 3.08", "next_site_eV": 1.73, "neighbours_there_Å": "O 2.35, O 2.36, O 2.38, O 2.47, O 2.49, O 2.55, O 2.66, O 3.11", "guest_moves_Å": 2.7, "film's_largest_move_Å": 2.2, "lesser_sites_passed": 2}, {"top_eV": 3.38, "neighbours_at_the_top_Å": "O 2.28, O 2.28, O 2.35, O 2.44, O 2.52, O 2.89, O 3.21", "next_site_eV": 0.97, "neighbours_there_Å": "O 2.37, O 2.39, O 2.45, O 2.47, O 2.48, O 2.66, O 2.77, O 3.01", "guest_moves_Å": 4.1, "film's_largest_move_Å": 3.9, "lesser_sites_passed": 3}, {"top_eV": 3.57, "neighbours_at_the_top_Å": "O 2.26, O 2.39, O 2.40, O 2.48, O 2.63, O 2.69, O 2.85, O 3.08", "next_site_eV": 0.76, "neighbours_there_Å": "O 2.24, O 2.42, O 2.42, O 2.46, O 2.46, O 2.53", "guest_moves_Å": 4.1, "film's_largest_move_Å": 4.0, "lesser_sites_passed": 10}, {"top_eV": 3.17, "neighbours_at_the_top_Å": "O 2.33, O 2.33, O 2.35, O 2.45, O 2.62, O 2.64, O 2.73, O 2.98", "next_site_eV": 1.43, "neighbours_there_Å": "O 2.26, O 2.30, O 2.35, O 2.40, O 2.72, O 2.90, O 3.17", "guest_moves_Å": 3.5, "film's_largest_move_Å": 3.3, "lesser_sites_passed": 2}, {"top_eV": 3.68, "neighbours_at_the_top_Å": "O 2.24, O 2.25, O 2.31, O 2.56, O 2.78, O 2.83, O 2.96, O 2.99", "next_site_eV": 1.38, "neighbours_there_Å": "O 2.36, O 2.41, O 2.42, O 2.43, O 2.47, O 2.49, O 2.52, O 3.11", "guest_moves_Å": 5.7, "film's_largest_move_Å": 1.8, "lesser_sites_passed": 8}, {"top_eV": 2.64, "neighbours_at_the_top_Å": "O 2.30, O 2.35, O 2.39, O 2.51, O 2.60, O 2.70, O 2.80, O 3.12", "next_site_eV": 1.16, "neighbours_there_Å": "O 2.27, O 2.34, O 2.38, O 2.49, O 2.56, O 2.60, O 2.69", "guest_moves_Å": 2.4, "film's_largest_move_Å": 2.3, "lesser_sites_passed": 4}], "film's_bonds_changed_at_the_end": {"broken": {"In–O": 20}, "made": {"In–O": 22}}, "lasting_change_in_the_film_eV": -0.75}}, "cell 2": {"search": "12 paths that a learned potential proposed, 526 pulls and 24 bands met 368 sites and 82 converged saddles, in 34,832 force calls, of which the last 10,140 gained little or nothing.", "barrier_eV": {"r²SCAN": 4.2, "r²SCAN+rVV10": 4.2, "PBEsol": 3.94, "HSE06": 4.18, "DD-PBE0": 4.19}, "r²SCAN": {"lowest_site": {"film's_bonds_changed": {"broken": {"In–O": 44}, "made": {"In–O": 48}}, "neighbours_Å": "O 2.32, O 2.42, O 2.49, O 2.49, O 2.58, O 2.76, O 2.80, O 2.93", "guest's_Bader_charge_e": 2.19, "cell's_moment_μB": 0, "film's_strain_energy_eV": 3.88, "atoms_within_3.6_Å_of_the_guest_xyz": "O 1.53 -0.95 1.45; O 1.06 0.99 -1.95; O -2.21 1.11 -0.32; O -1.10 -1.34 -1.79; O -0.96 0.96 2.19; O -1.26 -2.06 1.35; O 1.86 -1.69 -1.21; O 2.44 1.61 0.15; In -1.28 -3.01 -0.53; In -0.26 0.05 -3.31; In 3.08 0.06 -1.47; O -0.08 3.43 -0.02; In 0.00 2.91 2.05; In 0.40 -2.35 2.65"}, "highest_top": {"distance_from_the_lowest_site_Å": 6.5, "film's_bonds_changed_since_then": {"broken": {"In–O": 30}, "made": {"In–O": 27}}, "neighbours_Å": "O 2.30, O 2.36, O 2.36, O 2.51, O 2.76, O 2.83, O 3.16", "guest's_Bader_charge_e": 2.16, "cell's_moment_μB": 0, "highest_filled_level": {"over_the_film's_valence_edge_eV": -0.04, "share_on_the_guest": 0.01}, "film's_strain_energy_eV": 7.34, "atoms_within_3.6_Å_of_the_guest_xyz": "O -2.29 -0.11 0.19; O 0.35 -2.09 1.03; O 1.50 1.42 -1.15; O -0.92 -1.73 -1.56; O -0.90 2.57 -0.46; O -0.97 1.05 2.45; In -2.46 1.32 -1.42; O 1.78 -1.05 -2.39; In 3.10 -0.10 -1.12; O -1.05 1.22 -2.93; O 3.04 -1.33 0.70; In -0.13 -3.51 -0.44; In -1.29 -2.41 2.31"}, "hops": [{"top_eV": 3.26, "top_is": "the highest point of a pull or a band, as no saddle converged", "neighbours_at_the_top_Å": "O 2.31, O 2.33, O 2.42, O 2.47, O 2.50, O 2.85, O 3.15, O 3.18", "next_site_eV": 1.78, "neighbours_there_Å": "O 2.19, O 2.33, O 2.35, O 2.40, O 2.57, O 2.83", "guest_moves_Å": 3.4, "film's_largest_move_Å": 3.2, "lesser_sites_passed": 9}, {"top_eV": 3.44, "top_is": "the highest point of a pull or a band, as no saddle converged", "neighbours_at_the_top_Å": "O 2.18, O 2.24, O 2.26, O 2.89, O 3.08, O 3.10, O 3.12, O 3.25, O 3.27", "next_site_eV": 0.46, "neighbours_there_Å": "O 2.37, O 2.38, O 2.42, O 2.57, O 2.59, O 2.70, O 2.83", "guest_moves_Å": 3.0, "film's_largest_move_Å": 2.7, "lesser_sites_passed": 10}, {"top_eV": 1.43, "neighbours_at_the_top_Å": "O 2.28, O 2.35, O 2.37, O 2.51, O 2.55, O 2.70, O 2.98", "next_site_eV": 0.66, "neighbours_there_Å": "O 2.35, O 2.36, O 2.38, O 2.55, O 2.64, O 2.65, O 2.98, O 3.21", "guest_moves_Å": 0.1, "film's_largest_move_Å": 2.2, "lesser_sites_passed": 1}, {"top_eV": 1.58, "neighbours_at_the_top_Å": "O 2.27, O 2.35, O 2.40, O 2.49, O 2.54, O 2.73, O 2.98", "next_site_eV": 0.43, "neighbours_there_Å": "O 2.36, O 2.38, O 2.41, O 2.58, O 2.61, O 2.75, O 2.84", "guest_moves_Å": 0.1, "film's_largest_move_Å": 2.1}, {"top_eV": 4.2, "neighbours_at_the_top_Å": "O 2.30, O 2.36, O 2.36, O 2.51, O 2.76, O 2.83, O 3.16", "next_site_eV": 1.67, "neighbours_there_Å": "O 2.19, O 2.25, O 2.44, O 2.46, O 2.60, O 2.72, O 3.16", "guest_moves_Å": 4.7, "film's_largest_move_Å": 3.6, "lesser_sites_passed": 5}, {"top_eV": 3.16, "neighbours_at_the_top_Å": "O 2.26, O 2.36, O 2.44, O 2.51, O 2.58, O 2.76", "next_site_eV": 2.01, "neighbours_there_Å": "O 2.29, O 2.33, O 2.38, O 2.44, O 2.66, O 2.77, O 2.93", "guest_moves_Å": 2.1, "film's_largest_move_Å": 3.4, "lesser_sites_passed": 5}], "film's_bonds_changed_at_the_end": {"broken": {"In–O": 42}, "made": {"In–O": 37}}, "lasting_change_in_the_film_eV": 1.91}}}, "doubts": ["Some of these results are doubtful; see the notes after them."], "notes_on_the_results": {"doubts": ["In cell 2 the guest leaves the film damaged, so a lower way probably exists, which may be a collective one."]}, "run_times": ["further relaxations at one charge, in r²SCAN at the searches' cutoff, in our DFT code, 2 runs (106 atoms): 1,563 to 3,093 s each on 8 vCPUs (Intel Xeon).", "a stretch of the search for hops, in r²SCAN at the searches' cutoff, in our DFT code, 8 runs (106 atoms): 1,047 to 8,067 s each on 16 vCPUs (AMD EPYC, AMD EPYC 9755, Intel Xeon).", "searches for saddles and their ends with a learned potential, and not DFT, 6 runs (106 atoms): 638 to 829 s each on one shared H100.", "saddles from proposed paths, in r²SCAN at the searches' cutoff, in our DFT code, 2 runs (106 atoms): 7,435 to 22,528 s each on 8 vCPUs (AMD EPYC, Intel Xeon).", "relaxations of the film with the guest taken out, in r²SCAN at the searches' cutoff, in our DFT code, 3 runs (105 atoms): 318 to 675 s each on 4 vCPUs (AMD EPYC 9755).", "single points in r²SCAN, with the search for lower states, in our DFT code, 9 runs (105 to 106 atoms): 133 to 674 s each on 8 vCPUs (AMD EPYC 9755, Intel Xeon 6975P-C).", "a stretch of the search for hops, in r²SCAN at the searches' cutoff, in our DFT code, 4 runs (106 atoms): 363 to 1,828 s each on one H100.", "saddles from proposed paths, in r²SCAN at the searches' cutoff, in our DFT code (106 atoms): 180 s on one H100.", "bands that could complete a lower chain, in r²SCAN at the searches' cutoff, in our DFT code (106 atoms): 34 s on one H100.", "single points in r²SCAN, then r²SCAN+rVV10, then PBEsol, with the search for lower states, in our DFT code, 5 runs (106 atoms): 143 to 222 s each on 8 vCPUs (AMD EPYC 9755).", "single points in HSE06, then DD-PBE0, with the search for lower states, in our DFT code, 5 runs (106 atoms): 27 to 38 s each on one H100."]}